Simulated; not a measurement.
{"formula": "TiCoSi", "space_group": "P-62m", "property": "optical response and colour of a metal", "method": {"name": "r²SCAN", "program": "dft", "known_error": "In our tests on 21 metals, its reflectance near 633 nm missed the measured one by 4 percentage points in the median, but by 19 to 28 in copper, TiN and AuAl₂, and in an earlier test by 38 in VN."}, "notes": ["The spectrum is that of independent particles, without local fields or spin–orbit coupling. The free electrons' damping isn't calculated, but taken as 0.1 eV. The transitions between bands are smeared by 0.1 eV, and their lifetimes, which would smooth peaks and dips, are left out.", "A reflectance is a flat surface's at normal incidence, and the colour is that of its mirror reflection in daylight. They and ε are means over polarisations. The film is free-standing and has that mean ε, and the sunlight is AM1.5G. The sphere is far smaller than the wavelength, and a value for a range is a mean over photon energy. The dip is the lowest clear local minimum from 390 to 750 nm, and its place is only rough.", "The lowest plasmon is taken as the first energy at which ε₁ rises through zero with an ε₂ under 2, or under 5 if that zero is sharp. The strongest peak of energy loss can lie far higher. Over 8 eV ε₁ often grazes zero, so the plasmon can be many eV wide, and another zero could have counted. Its energy hasn't been tested against measurement.", "The remaining notes are on the crystal's structure and ground state.", "A crystal with this formula and space group has been made, but this one began from another, predicted structure, and needn't have the same arrangement of atoms.", "r²SCAN puts the magnetic metals Cr, Fe and Co too low in energy beside many of their compounds, so one that has been made can seem unstable, most of all where that element is among its competing phases.", "r²SCAN can give a metal moments that are too large, or that the real one lacks, and can choose the wrong order."], "caution": "Some of these results are doubtful; see the notes after them.", "structure": {"cell": {"a": 6.478, "c": 3.174}, "sites": [["Ti", "3f", 0.3894, 0, 0], ["Co", "1a", 0, 0, 0], ["Co", "2d", "1/3", "2/3", 0.5], ["Si", "3g", 0.7342, 0, 0.5]], "relaxed_in": "r²SCAN", "starting_structure": "a calculated one from the Open Quantum Materials Database"}, "values": {"unscreened_plasma_energy_of_free_electrons_eV": 1.89, "least_unscreened_plasma_energy_over_polarisations_eV": 0.68, "polarisation_of_plasmon_and_onset": "along c", "lowest_plasmon_eV": 18.61, "interband_onset_eV": null, "reflectance_percent": {"450 nm": 54, "550 nm": 56, "633 nm": 56, "650 nm": 56}, "permittivity_at_633_nm": {"ε1": 14, "ε2": 30}, "dip_in_reflectance": {"wavelength_nm": 480, "reflectance_percent": 52}, "interband_ε2": {"0.5 eV": 16, "0.75 eV": 17, "1 eV": 21, "1.25 eV": 24, "1.5 eV": 27, "2 eV": 29, "3 eV": 25, "5 eV": 9.9}, "colour_CIELAB": {"L*": 79, "a*": 0, "b*": 1, "C*": 1}, "sunlight_absorbed_by_an_opaque_piece_percent": 45, "daylight_through_a_10_nm_film_percent": 15, "width_of_hyperbolic_range_eV": 0.0, "absorption_of_a_small_sphere_in_water_um2_per_um3": {"400 to 700 nm": 8.6, "700 to 1350 nm": 2.4}, "mean_interband_ε2_from_800_to_2500_nm": 21}, "ground_state": {"method": "r²SCAN", "program": "dft", "energy_above_hull_meV_per_atom": 115, "magnetic_order": "antiferromagnetic"}, "notes_on_the_results": {"notes": ["The free electrons' plasma energy is 1.89 eV (0.7 across c and 3.1 along c). The plasmon is given for light polarised along c, where the crystal conducts best. That polarisation's ε₁ first rises through zero at 0.58 eV, but with an ε₂ of 16 that is too damped to count as a plasmon. The lowest zero that is sharp, or has little loss, is the plasmon at 18.61 eV.", "Up to 8 eV, the mean ε₂ of the transitions between bands has local peaks of 31 at 1.8 eV and 28 at 2.8 eV. For light polarised along c, the ε₂ of the transitions between bands is already over 1 at 0.3 eV, the lowest energy that is looked at, so no onset is given. A clear window, in which it stays under 1 just above the plasmon, is looked for only where the plasmon lies under 5 eV.", "At 633 nm, depending on the polarisation, it reflects 55% across c and 58% along c, a contrast of 4 points by the unrounded values.", "The absorption of a small sphere of it in water has no strong, clear peak between 0.5 and 5 eV, but rises to 53 μm² per μm³ by 5 eV. The sphere's plasmon needs ε₁ near −3.5 and a small ε₂.", "From 3.06 eV to 3.40 eV, ε₁ is negative for one polarisation and positive for another, and that is the widest of several such stretches. But to count as hyperbolic it has to be larger in size than ε₂ in both, and no such range is 0.05 eV wide. Within that stretch it comes nearest at 3.16 eV, where ε is 0.93 + 20i across c and −5.6 + 23i along c.", "These are the figures of the magnetic order that is given, and can change much with that order. The plasma energy and colour can be far off if the moments are false. Its free electrons move almost only along one direction. Such a metal often opens a gap by a Peierls distortion, which needs a larger cell or less symmetry than the relaxation allows.", "The remaining notes are on the crystal's structure and ground state.", "The crystal lies 115 meV per atom above another structure of this formula, one from the Materials Project in space group Pnma."]}, "run_times": {"this_property": ["r²SCAN single point with independent-particle optics (9 atoms, 1,024 k-points, 117 bands, k·p interpolation between the k-points, spin-polarised): 43 s on 16 vCPUs (AMD EPYC)."]}}